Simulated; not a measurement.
{"formula": "Ti4SnC2P", "space_group": "P-6m2", "property": "Mössbauer parameters", "of": {"nucleus": "119Sn"}, "method": {"name": "r²SCAN", "program": "dft", "known_error": "In our tests its isomer shifts missed 27 measured ones by 0.12 mm/s on average, and its splittings were typically a quarter off, and too large for tin(II)."}, "notes": ["The parameters are for atoms at rest. Velocities are for the γ ray of 23.87 keV. The splitting has the sign of eQVzz, for the excited level's tabulated quadrupole moment Q of −132 mb (Stone, IAEA, INDC(NDS)-0833, 2021).", "The isomer shift is against CaSnO₃ or SnO₂, from the density at the nucleus by a straight line that is fitted to the measured shifts of 27 sites. How well it ranks similar crystals hasn't been tested.", "Spin–orbit coupling is left out, which can move the gradients at and beside Sn. In our tests it moved some heavy elements' by next to nothing, and Bi's in Bi₂Se₃ by over half."], "values": {"sites": {"Sn": {"isomer_shift_mm_per_s": 2.04, "quadrupole_splitting_mm_per_s": 2.54, "Vzz_1e21_V_per_m2": -30.7, "asymmetry": 0, "Vzz_axis": "along c"}}}, "structure": {"cell": {"a": 3.178, "c": 12.576}, "sites": [["Ti", "2g", 0, 0, 0.3652], ["Ti", "2h", "1/3", "2/3", 0.1847], ["Sn", "1a", 0, 0, 0], ["C", "2i", "2/3", "1/3", 0.2715], ["P", "1d", "1/3", "2/3", 0.5]], "relaxed_in": "r²SCAN", "starting_structure": "a calculated one from the Open Quantum Materials Database"}, "ground_state": {"method": "r²SCAN", "program": "dft", "energy_above_hull_meV_per_atom": 22, "magnetic_order": "none"}, "notes_on_the_results": {"notes": ["By Löwdin's projections, Sn's valence shell holds 1.46 s and 2.92 p electrons, of which the p orbital along the axis of Vzz holds 1.26 electrons, and the two across it 0.83 each on average. These counts move charge from anions to cations, so they compare only between sites with like neighbours, and to about 0.03 electron. In our tests such counts followed large changes of a gradient, but not always those of about 10%. In a few test crystals an s electron was worth about +3.6 mm/s of shift, and a p electron −0.4."]}, "run_times": {"this_property": ["r²SCAN single point with electric field gradients (8 atoms, 4,732 k-points): 17 s on 16 vCPUs (AMD EPYC).", "r²SCAN single point with electric field gradients (8 atoms, 2,000 k-points): 21 s on 4 vCPUs (AMD EPYC).", "r²SCAN single point (8 atoms, 1,024 k-points): 18 s on 4 vCPUs (AMD EPYC).", "Together these used 7.1 vCPU-minutes."]}}